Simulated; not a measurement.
{"formula": "Cs2UTe3", "space_group": "C2/m", "property": "relaxed structure and formation energy", "method": {"name": "r²SCAN+rVV10", "program": "dft", "known_error": "On compounds of Pa to Cm in our tests, with or without rVV10, it missed over 50 measured formation enthalpies by 0.07 to 0.08 eV per atom and 147 volumes by 2.2% on average. Its competing phases and elements may have used any of our builds. Put on one zero, their energies agreed within 0.13 meV per atom in nine of ten, but about one magnetic run in fifty ended in another state."}, "notes": ["A learned potential took the relaxation's first steps, and DFT finished it. No distortion of lower symmetry was looked for, except any that an order of spins or orbitals brings, so the crystal may be unstable against one.", "The values with spin–orbit coupling rest on a further run, with no atom moved and the spins started along c. All the others leave it out. With Pa to Cm we haven't tested the coupling's effect on the formation energy against measurement, and it can differ much between functionals and between programs.", "The hull is built from a list of measured and predicted phases of these elements, in the same method. Most of those were relaxed by a learned potential and then loosely by DFT, which in a few left the potential's cell as it was.", "In our tests the cohesive energies of Th to Cm missed by up to 1 eV per atom.", "A label such as Cs1 counts that element's sites, in the structure's order.", "The formation energy is relative to bcc Cs, α-U and trigonal Te.", "A partly filled 5f shell has several states in r²SCAN, and a calculation can end in one that is up to 0.1 eV per atom above the lowest, with another gap and another ranking of the magnetic orders.", "The moments on uranium are the spins alone, without the orbital moment, which opposes the spin and is usually as large or larger. The real moments on uranium, and their order, may be quite different, or they may vanish.", "Uranium has no stable isotope, so this crystal is radioactive.", "Its two gaps alone don't show whether spin–orbit coupling has inverted the bands.", "With moments on an open 5f shell, the gap in r²SCAN+rVV10 was typically one to two thirds of HSE06's in our tests, both without spin–orbit coupling, which may narrow them.", "With spin–orbit coupling a gap in r²SCAN+rVV10 is usually too narrow, unless the bands are inverted, so it needn't be nearer the real one than the gap without.", "r²SCAN+rVV10 can choose the wrong magnetic order, or give one to a crystal that really has none."], "values": {"formation_energy_eV_per_atom": -1.21, "energy_above_hull_meV_per_atom": 31, "cohesive_energy_eV_per_atom": 3.72, "band_gap_eV": 0.7, "gap_is_direct": false, "least_direct_gap_eV": 0.73, "density_g_per_cm3": 5.62, "volume_Å3_per_atom": 43.68, "magnetic_order": "antiferromagnetic", "kind_of_order_is_decided_in_this_method": true, "net_moment_μB_per_formula_unit": 0.0, "formation_energy_with_spin_orbit_eV_per_atom": -1.209, "band_gap_with_spin_orbit_eV": 0.42, "dimensions_of_bonding": 3, "is_polar": false, "nearest_neighbours_Å": {"U–Te": 3.1, "Cs–Te": 3.58}, "neighbours": {"Cs1": "6 Te (2 at 3.58 and 4 at 3.99 Å)", "Cs2": "6 Te (2 at 3.63 and 4 at 3.69 Å) [CsTe₆ octahedron, angles 81 to 99°]", "Cs3": "6 Te (2 at 3.66, 2 at 3.87 and 2 at 4.06 Å)", "U": "6 Te (2 at 3.10, 2 at 3.11 and 2 at 3.12 Å) [UTe₆ octahedron, angles 78 to 102°]", "Te1": "2 U at 3.10 Å (102° apart) and 4 Cs (1 at 3.58, 1 at 3.63 and 2 at 3.87 Å)", "Te2": "2 U at 3.11 and 3.12 Å (99° apart) and 4 Cs at 3.66 to 4.06 Å"}, "lowest_mixture_of_other_formulas": null, "energy_above_that_mixture_meV_per_atom": null}, "structure": {"cell": {"a": 8.277, "b": 14.264, "c": 9.306, "beta": 107.4}, "sites": [["Cs", "2a", 0, 0, 0], ["Cs", "2d", 0, 0.5, 0.5], ["Cs", "4g", 0, 0.3543, 0], ["U", "4h", 0, 0.1687, 0.5], ["Te", "4i", 0.1786, 0, 0.6934], ["Te", "8j", 0.2355, 0.1946, 0.2967]], "relaxed_in": "r²SCAN+rVV10", "before_relaxation": {"source": "a calculated one, made by putting other elements into a structure from the Materials Project or the Crystallography Open Database and relaxing it with the learned potential PET-OMat", "space_group": "C2/m", "cell": {"a": 8.398, "b": 14.505, "c": 9.376, "beta": 107.84}, "sites": [["Cs", "2a", 0, 0, 0], ["Cs", "2d", 0, 0.5, 0.5], ["Cs", "4g", 0, 0.3502, 0], ["U", "4h", 0, 0.1681, 0.5], ["Te", "4i", 0.1768, 0, 0.6908], ["Te", "8j", 0.2368, 0.1954, 0.3032]]}}, "notes_on_the_results": {"notes": ["Through its 6 Te, U shares edges with 3 U. That count leaves out Cs.", "The crystal lies 31 meV per atom above another structure of this formula, one built by analogy with a form of Rb₂ZrTe₃, in space group P2_1/c. That structure has a formation energy of −1.241 eV per atom and 45.2 Å³ per atom, and is listed with 24 atoms in its primitive cell. On its own mesh of k-points, that structure's gap is zero in r²SCAN+rVV10 (a full calculation may find another magnetic order, and a gap that differs by about 1 eV).", "The relaxed crystal is itself among the listed phases, one built by analogy with a form of Rb₂UTe₃.", "The band gap is indirect, from Γ to the zone-boundary point k = (0, 1, 0). The least direct gap lies at a point near k = (0.64, 0, −0.52). Here k is in the reciprocal axes of the conventional cell.", "A run with spin–orbit coupling can settle in several states, so it was started both afresh and from the saved density of a run without the coupling. The start from the density gives the values with the coupling, since it ended 44 meV per uranium atom below the fresh start, which had a gap of 0.50 eV. These starts can't rule out a still lower state. Each run that read the density was on the DFT code, and its time includes a repeat of the run that saved it."]}, "run_times": {"relaxation_and_ground_state": ["The learned potential PET-OMat, first guess at the structure, which DFT may not use (12 atoms): 7 s on 4 vCPUs (Intel Xeon).", "r²SCAN+rVV10 single point, 9 runs (spin-polarised): from 35 s (12 atoms, 100 k-points, light settings) to 5.8 min (12 atoms, 3×3×3 k-mesh) on 16 vCPUs (Intel Xeon), summing to 18 min.", "r²SCAN+rVV10 relaxation, 4 runs (12 atoms, spin-polarised): from 5.5 min (180 k-points, 2 steps) to 11 min (84 k-points, 7 steps) on 16 vCPUs (Intel Xeon), summing to 28 min.", "r²SCAN+rVV10 single point, 7 runs (light settings): from 18 s (12 atoms, 100 k-points) to 83 s (24 atoms, 60 k-points, spin-polarised) on 16 vCPUs (Intel Xeon), summing to 6.4 min.", "r²SCAN+rVV10 single point with band energies, 4 runs (12 atoms, spin-polarised): from 50 s (3×3×3 k-mesh, bands at 12 k-points) to 3.2 min (84 k-points, bands at 109 k-points) on 16 vCPUs (Intel Xeon), summing to 7.0 min.", "r²SCAN+rVV10+SOC single point with band energies, 2 runs (12 atoms, 3×3×3 k-mesh): 80 s (with a search for the band edges over many further k-points) and 85 s (bands at 12 k-points) on 16 vCPUs (Intel Xeon).", "r²SCAN+rVV10+SOC single point with band energies, 2 runs (12 atoms, 3×3×3 k-mesh): 45 min (bands at 12 k-points) and 3.0 h (with a search for the band edges over many further k-points) on 4 vCPUs (Intel Xeon).", "Together these used 32 vCPU-hours."]}}